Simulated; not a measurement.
{"formula": "SrPd2Sb", "space_group": "Pnma", "property": "orbital make-up of the electronic states", "method": {"name": "r²SCAN, with Löwdin's projections of the states", "program": "our DFT code", "known_error": "In our tests on 61 crystals, our DFT code and VASP agreed within 0.05 eV on a centre and 1 point on a share nine times in ten, but another choice of orbitals often changes a share by 10 to 60% of itself, and typically moves a centre by 0.1 eV, or by 0.3 for an early metal's d and 0.7 for a metal's p."}, "notes": ["Our DFT code projects the states on free atoms' orbitals, made orthogonal by Löwdin's method, and our own script averages over energy, so counts and shares are approximate.", "A shell's centre is the mean energy of the middle 80% of its filled states, over all its element's atoms, and its marks are the means around their 10% and 90% points. Its count includes its share of the bonds, so a formally empty shell has one too.", "Energies are from the Fermi level, and states are counted down to −12 eV, or −17 for Sb 5s and Sb 5p. A shell may have gaps between its marks, so its centre is a mean and needn't be a level. Weight in a distant band can pull a mark far out, and the centre too.", "Densities of states are of both spins, and are converged to about 5%, except beside narrow peaks and in dips. Those at the Fermi level are averaged over about 0.1 eV, so beside a steep edge they take in its tail.", "The rest of the states lies in shells that aren't named, such as most elements' outer s, or in no orbital, as between the atoms. Most metals' empty p shells aren't projected on, so their neighbours' counts and shares take in part of that weight.", "The empty d shell of Sr is projected on for the shares, and not for the counts.", "The d shell of Sr is wide enough to take in part of the neighbours' states, so its weight at the Fermi level can be too high.", "These states are calculated without spin–orbit coupling, which would split Sb 5p."], "caution": "The crystal's structure or ground state is in some doubt; see the notes after the results.", "structure": {"cell": {"a": 7.846, "b": 7.137, "c": 6.443}, "sites": [["Sr", "4c", 0.0189, 0.25, 0.1588], ["Pd", "8d", 0.1681, 0.0532, 0.5758], ["Sb", "4c", 0.3669, 0.25, 0.838]], "relaxed_in": "r²SCAN", "starting_structure": "a calculated one from the Alexandria database"}, "values": {"filled_shells": {"Pd 4d": {"electrons_per_atom": 9.5, "centre_eV": -3.01, "lower_mark_eV": -4.5, "upper_mark_eV": -1.8}, "Sb 5s": {"electrons_per_atom": 1.6, "centre_eV": -10.14, "lower_mark_eV": -10.7, "upper_mark_eV": -5.4}, "Sb 5p": {"electrons_per_atom": 3.8, "centre_eV": -3.45, "lower_mark_eV": -5.5, "upper_mark_eV": -0.8}}, "states_at_the_fermi_level_per_eV_per_atom": 0.33, "mean_states_per_eV_per_atom_in_ranges_from_the_fermi_level": {"−1.5 to 0 eV": 0.45, "−0.3 to 0 eV": 0.28, "0 to 0.3 eV": 0.33, "0 to 1.5 eV": 0.3}, "shares_at_the_fermi_level_percent": {"Sb 5p": 35, "Pd 4d": 35, "Sr 4d": 17, "Sb 5s": 2, "the rest": 12}, "states_at_the_fermi_level_per_eV_per_atom_of_its_element": {"Sr 4d": 0.22, "Pd 4d": 0.23, "Sb 5s": 0.027, "Sb 5p": 0.47}}, "ground_state": {"method": "r²SCAN", "program": "our DFT code", "energy_above_hull_meV_per_atom": 13, "magnetic_order": "none"}, "notes_on_the_results": {"notes": ["Within 1.5 eV of the Fermi level the density of states, per eV and atom and averaged over about 0.1 eV, is highest (0.67) at −1.30 eV. Within 1.5 eV of the Fermi level it is lowest (0.18) at +0.95 eV.", "The remaining notes are on the crystal's structure and ground state.", "The crystal lies 13 meV per atom above another structure of this formula, one built by analogy with a form of SrPd₂Ge, in space group Pna2_1."]}, "run_times": {"this_property": ["Our DFT code, r²SCAN single point with density of states, 2 runs (16 atoms, 150 k-points, 810-point k-mesh for the density of states): 54 to 61 s each on 16 vCPUs (AMD EPYC).", "Of these, the runs added for the analysis of the shells (methods run: r²SCAN) used 16 vCPU-minutes.", "Of these, the runs added for the analysis of the Fermi level (methods run: r²SCAN) used 14 vCPU-minutes.", "A calculation may also rest on runs that weren't added for it."]}}